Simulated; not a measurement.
{"formula": "Cu3Mo2O9", "space_group": "Pnma", "property": "orbital make-up of the electronic states", "method": {"name": "r²SCAN+U (U = 3 eV on Cu and 2.7 eV on Mo), with Löwdin's projections of the states", "program": "our DFT code", "known_error": "In our tests on eleven compounds of Cr to Ni, VASP's U, which acts on other orbitals than our DFT code's, gave the d states 1 to 9 points more of the valence edge, in one made the lowest empty state another band's, and moved the d states' centre up by up to 0.4 eV and the anion's p down by up to 0.6 in the five where those were compared, while another choice of orbitals often changes a share by 10 to 60% of itself."}, "notes": ["Our DFT code projects the states on free atoms' orbitals, made orthogonal by Löwdin's method, and our own script averages over energy, so counts and shares are approximate.", "A shell's centre is the mean energy of the middle 80% of its filled states, over all its element's atoms, and its marks are the means around their 10% and 90% points. Its count includes its share of the bonds, so a formally empty shell has one too.", "What a shell has below the lowest energy that is counted, as in the 2s bands of N, O and F, is left out, so its count can be short.", "Energies are from the valence-band top, and states are counted down to −12 eV. A shell may have gaps between its marks, so its centre is a mean and needn't be a level. Weight in a distant band can pull a mark far out, and the centre too.", "The U lowers the filled states of the shell that it acts on and raises the empty ones, so these figures depend on its size.", "The shares of the highest filled and the lowest empty state are means over any states that are degenerate with them. Those within 0.3 eV can differ, since a flatter band nearby can outweigh that state.", "The rest of the states lies in shells that aren't named, such as most elements' outer s, or in no orbital, as between the atoms. Most metals' empty p shells aren't projected on, so their neighbours' counts and shares take in part of that weight.", "The remaining notes are on the crystal's structure and ground state.", "In our tests on ten oxides and oxychlorides of divalent Cu, the gap in r²SCAN with a U missed measured ones by 0.4 eV on average, and was from 1.0 too narrow to 0.4 too wide.", "r²SCAN+U can choose the wrong magnetic order, or give one to a crystal that really has none."], "caution": "The crystal's structure or ground state is in some doubt; see the notes after the results.", "values": {"filled_shells": {"Cu 3d": {"electrons_per_atom": 9.1, "centre_eV": -3.09, "lower_mark_eV": -5.4, "upper_mark_eV": -1.0}, "Mo 4d": {"electrons_per_atom": 3.4, "centre_eV": -4.15, "lower_mark_eV": -5.5, "upper_mark_eV": -2.2}, "O 2p": {"electrons_per_atom": 4.9, "centre_eV": -2.72, "lower_mark_eV": -5.3, "upper_mark_eV": -0.7}}, "shares_within_0.3_eV_of_the_valence_band_top_percent": {"O 2p": 64, "Cu 3d": 30, "Mo 4d": 2, "the rest": 4}, "shares_within_0.3_eV_of_the_conduction_band_bottom_percent": {"Cu 3d": 65, "O 2p": 20, "Mo 4d": 8, "the rest": 7}, "shares_of_the_highest_filled_state_percent": {"O 2p": 64, "Cu 3d": 30, "Mo 4d": 1, "the rest": 5}, "shares_of_the_lowest_empty_state_percent": {"Cu 3d": 64, "O 2p": 19, "Mo 4d": 10, "the rest": 7}}, "structure": {"cell": {"a": 7.739, "b": 6.869, "c": 14.608}, "sites": [["Cu", "4a", 0, 0, 0], ["Cu", "4c", 0.1582, 0.25, 0.1366], ["Cu", "4c", 0.2992, 0.25, 0.9343], ["Mo", "4c", 0.1434, 0.25, 0.3835], ["Mo", "4c", 0.2458, 0.25, 0.6616], ["O", "4c", 0.0406, 0.25, 0.6078], ["O", "4c", 0.0911, 0.25, 0.0095], ["O", "4c", 0.1858, 0.25, 0.2653], ["O", "4c", 0.2158, 0.25, 0.778], ["O", "4c", 0.4226, 0.25, 0.0972], ["O", "8d", 0.1314, 0.5384, 0.1278], ["O", "8d", 0.2364, 0.037, 0.4334]], "relaxed_in": "r²SCAN+U (U = 3 eV on Cu and 2.7 eV on Mo)", "starting_structure": "a calculated one from the Materials Project"}, "ground_state": {"method": "r²SCAN+U", "program": "our DFT code", "energy_above_hull_meV_per_atom": 9, "magnetic_order": "antiferromagnetic"}, "notes_on_the_results": {"notes": ["The remaining notes are on the crystal's structure and ground state.", "The crystal's relaxation began in space group Pna2_1 with 56 atoms in the primitive cell, and ended within 0.03 Å of the higher symmetry of space group Pnma.", "The electrons with a U may settle in several states, and this is the lowest that a search found in this cell."]}, "run_times": {"this_property": ["Our DFT code, r²SCAN+U single point with density of states (56 atoms, 48 k-points, 224-point k-mesh for the density of states, spin-polarised): 27 min on 16 vCPUs (AMD EPYC)."]}}